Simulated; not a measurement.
{"formula": "TlMnGeSe3", "space_group": "P2_1/m", "property": "Bader charges", "method": {"name": "r²SCAN+rVV10, with Bader's analysis of the density", "program": "our DFT code", "known_error": "In our tests on over 100 crystals, our DFT code's and VASP's mean charges of an element differed by 0.01 e in the median, and by about 0.3 e at most, in perchlorates, where our DFT code's match a calculation with all the electrons."}, "notes": ["Sites are numbered by element in the order of the structure's list, and are given only where an element's atoms differ by 0.05 e or more.", "A Bader charge is not an oxidation state: in a salt it's usually smaller, and in an alloy it also counts how the atoms share the space.", "Our own script averages the atoms' charges, and gives any maximum of the density on a bond between two like atoms of a non-metal or metalloid to those atoms.", "Electrons between the atoms, as in an electride, count as an atom's unless the density has a maximum there.", "The values leave out spin–orbit coupling.", "The remaining notes are on the crystal's structure and ground state.", "Without a U, r²SCAN+rVV10 can turn an insulating sulfide or selenide with moments into a metal, as r²SCAN did GaV₄S₈ in our tests, though most such metals had no gap in HSE06 either.", "r²SCAN+rVV10 can give a metal moments that are too large, or that the real one lacks, and can choose the wrong order."], "caution": "The crystal's structure or ground state is in some doubt; see the notes after the results.", "structure": {"cell": {"a": 8.172, "b": 3.6, "c": 11.272, "beta": 112.69}, "sites": [["Tl", "2e", 0.2263, 0.25, 0.2662], ["Mn", "2e", 0.6065, 0.25, 0.1322], ["Ge", "2e", 0.1391, 0.25, 0.5547], ["Se", "2e", 0.1563, 0.25, 0.7754], ["Se", "2e", 0.6237, 0.25, 0.9071], ["Se", "2e", 0.6522, 0.25, 0.447]], "relaxed_in": "r²SCAN+rVV10", "starting_structure": "a calculated one from the Alexandria database"}, "values": {"mean_charges_e": {"Tl": 0.58, "Mn": 1.15, "Ge": 0.63, "Se": -0.79}, "charges_of_unlike_sites_e": {"Se1": -0.77, "Se2": -0.91, "Se3": -0.68}, "mean_basin_volumes_Å3": {"Tl": 30.4, "Mn": 12.0, "Ge": 17.2, "Se": 30.2}}, "ground_state": {"method": "r²SCAN+rVV10", "program": "our DFT code", "energy_above_hull_meV_per_atom": 56, "magnetic_order": "antiferromagnetic"}, "notes_on_the_results": {"notes": ["The remaining notes are on the crystal's structure and ground state.", "The crystal's relaxation moved far from the starting structure."]}, "run_times": {"this_property": ["Our DFT code, r²SCAN+rVV10 single point with Bader charges (24 atoms, 140 k-points, spin-polarised): 5.0 min on 16 vCPUs (Intel Xeon)."]}}